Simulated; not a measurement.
{"formula": "Fe2NiAu", "space_group": "P4/mmm", "property": "magnetic ground state among collinear orders", "method": {"name": "r²SCAN", "program": "dft", "known_error": "On metals of V to Ni other than oxides and halides in our tests, it told rightly whether a magnet has a net moment or is an antiferromagnet in 82 of 96, made strong magnets' net moments 14% too large on average, and gave moments to 13 of 22 that have no magnetic order. Its competing phases and elements may have used any of our builds. Put on one zero, their energies agreed within 0.13 meV per atom in nine of ten, but about one magnetic run in fifty ended in another state."}, "notes": ["The moments are spins alone, and a site's is that within a sphere whose radius is about 0.4 of its atom's shortest bond.", "The values with spin–orbit coupling rest on a further run, with no atom moved and the spins started along c. All the others leave it out.", "Moments that are too large can reverse the polarisation's sign, as they do in iron.", "r²SCAN puts the magnetic metals Cr, Fe and Co too low in energy beside many of their compounds, so one that has been made can seem unstable, most of all where that element is among its competing phases.", "In our tests r²SCAN made most magnetic metals' net moments too large, a few by over half. A weak moment can be several times too large, and even a large one may not be real."], "caution": "Some of these results are doubtful; see the notes after them.", "values": {"magnetic_order": "ferromagnetic", "kind_of_order_is_decided_in_this_method": true, "net_moment_μB_per_formula_unit": 6.79, "magnetisation_T": 1.52, "site_moments_μB": {"Fe": 3.09, "Ni": 0.83, "Au": 0.14}, "spin_polarisation_at_fermi_level_percent": -44, "with_spin_orbit": {"sizes_of_spin_moments_μB": {"Fe": 3.09, "Ni": 0.83}, "net_spin_moment_μB_per_formula_unit": 6.8}, "without_it_on_the_same_k_points": {"sizes_of_spin_moments_μB": {"Fe": 3.09, "Ni": 0.83}, "net_spin_moment_μB_per_formula_unit": 6.81}, "list_of_orders": [{"order": "parallel spins", "energy_meV_per_magnetic_atom": 0}, {"order": "spins opposed in none of the Fe–Fe pairs at 2.60 Å, none at 3.67 Å and half at 3.87 Å", "energy_meV_per_magnetic_atom": 59}, {"order": "spins opposed in none of the Fe–Fe pairs at 2.60 Å, none at 3.67 Å and all at 3.87 Å", "energy_meV_per_magnetic_atom": 122}, {"order": "spins opposed in half of the Fe–Fe pairs at 2.60 Å, half at 3.67 Å and none at 3.87 Å", "energy_meV_per_magnetic_atom": 186}, {"order": "spins opposed in all of the Fe–Fe pairs at 2.60 Å, none at 3.67 Å and all at 3.87 Å", "energy_meV_per_magnetic_atom": 257}]}, "structure": {"cell": {"a": 3.67, "c": 3.871}, "sites": [["Fe", "2e", 0, 0.5, 0.5], ["Ni", "1a", 0, 0, 0], ["Au", "1c", 0.5, 0.5, 0]], "relaxed_in": "r²SCAN", "starting_structure": "a calculated one from the Alexandria database"}, "ground_state": {"method": "r²SCAN", "program": "dft", "energy_above_hull_meV_per_atom": 61}, "notes_on_the_results": {"notes": ["By their coarse meshes of k-points, the list's energies can be several meV off.", "The polarisation is averaged over about 0.1 eV, and is negative since it favours the minority spin.", "This is the lowest state found from 12 collinear starts. The list's distances and energies, per Fe or Ni atom, are from rougher runs with fewer k-points, on the structure relaxed from parallel spins. With the two compared states relaxed and with the full k-points, the best other state of short period (spins opposed in none of the pairs at 2.60 Å, none at 3.67 Å and all at 3.87 Å) lies 119 meV per Fe or Ni atom higher. An order that turns over less often, as with two layers up and two down, or unevenly, as with one spin in four, lies closer to parallel spins, at +59 meV per Fe or Ni atom in the rougher runs, but isn't counted as the best other state. The list leaves out further states, from +205 up."]}}